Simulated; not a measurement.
{"formula": "Sb2Se3", "space_group": "C2/m", "property": "point defect", "of": {"defect": "Br on Se's site", "site": ["Se", "4i", 0.4689, 0, 0.7088]}, "method": {"name": "r²SCAN+rVV10 supercell at one k-point, searched from several starting structures in PBEsol, corrected for its size, and set against HSE06's band edges", "program": "VASP 6.6.1, with our DFT code for the band edges and the permittivity, and pydefect 0.10.1 for the correction", "known_error": "Twenty donors' levels were 0.15 eV from measured ones on average, but the seven deeper than 0.1 eV were 0.4 off and the worst 1.4; formation energies were 0.5 eV off for Schottky and Frenkel pairs, nearly all in halides, and a like calculation of neutral oxygen vacancies was 0.8 eV off."}, "notes": ["Charges from +1 to −1 were calculated, in a supercell of 50 atoms whose images lie 9.9 Å apart. There, at one mean-value k-point, away from Γ, VASP relaxed 13 defect structures with PBEsol, and then, with r²SCAN+rVV10, the best at each charge that the defect held. A relaxation stops, often at its first step in the second functional, once it is predicted to gain under 4 meV more in the first or 8 meV in the second, and that gain is counted. One that runs out of steps may have up to 50 meV left. The size correction (after Kumagai and Oba) uses a static permittivity of 19 to 121 by axis. Of three sites it is on the one that is lowest at a charge of +1, by 0.03 and 0.30 eV in PBEsol. Its other charges were started only there, and on another site its levels may differ.", "Only the nearest neighbours are listed, so longer bonds may be left out.", "The remaining notes are on the crystal's structure and ground state.", "Without spin–orbit coupling, a narrow gap in r²SCAN+rVV10 of a compound of Sb, Te, Hg or Tl can be too wide as well as too narrow."], "caution": "The crystal's structure or ground state is in some doubt; see the notes after the results.", "values": {"host_band_gap_eV": 0.83, "stable_charges": [1, 0], "transition_levels": [{"charges": "+1/0", "above_valence_band_eV": 0.83, "below_conduction_band_eV": 0.0, "kind": "shallow donor"}], "formation_energy_with_fermi_level_at_valence_band_top_eV": {"+1": -0.13, "0": 0.7, "-1": 1.91}, "formation_energy_with_fermi_level_in_mid_gap_eV": 0.29, "growth_for_these_energies": {"favours_the_defect": "most", "chemical_potentials_from_elements_at_0_K_eV": {"Br": -1.08, "Se": -0.46}, "in_equilibrium_with": ["Br₂ gas at 1000 K and 1 bar", "elemental Sb"]}}, "structure": {"cell": {"a": 14.096, "b": 4, "c": 9.913, "beta": 96.68}, "sites": [["Sb", "4i", 0.1142, 0, 0.4524], ["Sb", "4i", 0.3044, 0, 0.8632], ["Se", "4i", 0.1245, 0, 0.9616], ["Se", "4i", 0.2761, 0, 0.3452], ["Se", "4i", 0.4689, 0, 0.7088]], "relaxed_in": "r²SCAN+rVV10", "starting_structure": "a guess, made by putting other elements into another crystal's structure, and relaxing or resizing it with learned potentials"}, "ground_state": {"method": "r²SCAN+rVV10", "program": "our DFT code", "energy_above_hull_meV_per_atom": 16, "magnetic_order": "none"}, "notes_on_the_results": {"notes": ["Aligned by the mean electrostatic potential, HSE06's valence-band top lies 0.13 eV below r²SCAN+rVV10's, and its conduction-band bottom 0.11 eV above r²SCAN+rVV10's, whose gap is 0.59 eV with the supercell's settings. These values leave out spin–orbit coupling, which narrows the ground state's gap by 0.07 eV. Unless it is said below, a deep level stays put while those edges move, so its depth changes by that edge's shift.", "The level (+1/0) is shallow: no deeper state of its electron was found by a search that began in PBEsol, and a hydrogen-like model with a calculated band mass of 0.19 free-electron masses binds it by under 0.01 eV. No negative state was found to be stable in the gap (though the crossing (+1/−1) lies only 0.19 eV inside the conduction band).", "At a charge of +1, it has 3 Sb at 3.01 to 3.11 Å and 1 Se at 3.64 Å, where Se had 3 Sb at 2.74 to 2.92 Å and 1 Se at 3.69 Å.", "At a charge of −1 it or the atoms near it can rearrange, but the best such structure that was found misses being stable by 0.37 eV where it comes nearest: it has 4 Sb at 2.96 to 3.51 Å and 3 Se at 3.27 to 3.58 Å, where Se had 3 Sb at 2.74 to 2.92 Å, and lies 0.8 Å off the site.", "At a charge of −1 the extra electrons spread widely from each of the search's usual starting structures that settled in PBEsol, whose conduction band lies too low. So four distorted starting structures were relaxed again at a k-point where that band lies 0.24 eV higher. The lowest structure that kept those electrons localised was relaxed in r²SCAN+rVV10 at the usual k-point, and kept them there too.", "Br₂ is taken as no richer than at 1000 K and 1 bar, and all else is at 0 K. With the Fermi level less than 0.13 eV above the valence-band top its energy is below zero, so it would form until it had pushed the Fermi level back.", "The remaining notes are on the crystal's structure and ground state.", "The crystal lies 16 meV per atom above another structure of this formula, a measured one (COD 1537807) in space group Pnma, whose strongest bonds, judged by their lengths, form chains."]}, "run_times": {"this_property": ["Our DFT code, r²SCAN single point, 2 runs (10 atoms): 9 s (40 k-points) and 14 s (144 k-points) on 4 vCPUs (AMD EPYC).", "Our DFT code, r²SCAN single point with band energies (10 atoms, 96 k-points, bands at 141 k-points): 16 s on 16 vCPUs (AMD EPYC).", "Our DFT code, r²SCAN single point with band energies, 4 runs (10 atoms): from 12 s (96 k-points, bands at 10 k-points) to 18 s (96 k-points, bands at 39 k-points) on 4 vCPUs (AMD EPYC), summing to 61 s.", "Our DFT code, HSE06 single point with band energies (10 atoms, 60 k-points, bands at 7 k-points): 3.3 min on 16 vCPUs (AMD EPYC).", "Our DFT code, r²SCAN DFPT Γ-point phonons, permittivity and Born charges with their ground state (10 atoms, 144 k-points, further k-points of its own for the field's response): 2.8 min on 16 vCPUs (AMD EPYC).", "pydefect, finite-size charge corrections, 13 runs: 2 to 4 s each on 4 vCPUs, summing to 33 s.", "Its runs, timed or not, include those on the perfect crystal, and any on an element, but not those behind its hull of competing phases."]}}